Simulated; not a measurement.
{"molecule": "IrO2Cl2", "what": "How dichlorodioxoiridium ionises, takes up an electron and breaks into ions, in the gas", "formula": "Cl2IrO2", "about": "Each species is calculated as one molecule in vacuum, in its lowest form found. Molecules are chosen to fill series, and some have never been made.", "series": ["The ions of MO2Cl2, in the gas", "The ions of IrO2X2, in the gas", "The ions of IrOₙCl2, in the gas", "The ions of IrO2Clₙ, in the gas", "Ions by the loss of O from MO2Cl2, in the gas", "Ions by the loss of O from IrO2X2, in the gas", "Ions by the loss of O from IrO2Clₙ, in the gas", "Ions by the loss of Cl from MO2Cl2, in the gas", "Ions by the loss of X from IrO2X2, in the gas", "Ions by the loss of Cl from IrOₙCl2, in the gas"], "method": {"program": "PySCF 2.15.1, with density fitting. Our own code converges most of its orbitals, by direct minimisation, moves the atoms, and does some of its sums in a faster order.", "structures": "Relaxed in ωB97X-D3(BJ) and def2-TZVP (def2-SVP on C and H past 12 atoms), with core potentials beyond Kr, and with diffuse s and p functions for an anion. Differences of its forces gave the harmonic vibrations. Hirshfeld's charges and spins rest on spherical, spin-restricted Hartree–Fock atoms in their ground configurations, with fractional fillings.", "search": "A neutral's shapes, conformers and spins were searched with the learned potential OrbMol-v2, and then with DFT. Each ion was relaxed in its likely spins, first in def2-SVP, from the neutral's structure, from forms that the potential proposed and, with up to 8 atoms, from stretched and bent ones. It's the lowest form that any start reached, even if its bonds changed. Other isomers weren't searched for, and may lie lower.", "energies": "Differences of single points on those structures, with all electrons and scalar relativity (X2C), in x2c-TZVPPall with diffuse s, p and d functions (on H, x2c-TZVPall with a diffuse s). Each electronic state is the lowest found in ωB97X-D3(BJ), and the other methods start from it. Open shells are unrestricted, and so is a singlet where that was found to lower it. The main method is ωB97M-V, whose VV10 term is added after convergence, and B2GP-PLYP is a double hybrid. Each species has the spin that is lowest in ωB97M-V, unless all three other functionals put another lower. PBE0, and r²SCAN more so, tend to spread a hole or an extra electron too widely, which makes such ions too stable. An anion counts only if it holds its electron, in ωB97M-V and at its own structure, since the energy of one that doesn't depends on the basis.", "CCSD(T)": "On BHandHLYP's determinant of the same state, in x2c-QZVPPall with diffuse s to f functions (on H, x2c-TZVPPall with diffuse s and p). The empty orbitals are cut to the natural ones with fillings over about 10⁻⁴, and MP2 adds the rest. The valence is correlated, with the outer core of groups 1 to 12 and the filled d shell of groups 13 and 14. It isn't extrapolated to a complete basis.", "shared_terms": "Every method's value includes the same spin–orbit shift, from two-component X2C with Boettger's screening, in a split-valence basis, with 30% exact and 70% non-collinear Slater exchange, whose spin part is scaled where a transition metal's spin would otherwise change. In tests that scaling itself lowered a state by up to 0.14 eV (2% of an ionisation energy), and which states had it isn't recorded. The shift can also miss much of a degenerate level's lowering, which matters most in small radicals of heavy metals. Adiabatic values and thresholds are for 0 K, with the same unscaled zero-point energies. Vertical ones have none. An affinity is positive where the anion lies below the neutral."}, "checks_against_measurements": ["On 24 measured vertical ionisation energies of transition metals' compounds (d⁰ and d¹⁰ halides and oxides, metallocenes and two carbonyls), ωB97M-V is off by a mean of 0.22 eV (2.3%), which passes the limit of 5% that was set beforehand, as do its trends. It had no case like this one, so this counts as unchecked.", "On 23 measured adiabatic ionisation energies of transition metals' compounds (small oxides, carbonyls, Cp compounds and three monofluorides), ωB97M-V is off by a mean of 0.22 eV (2.9%), which passes the limit of 5% that was set beforehand, as do its trends. It had no case like this one, so this counts as unchecked.", "On 36 measured adiabatic electron affinities of transition metals' compounds (mostly oxides and carbonyls, with only two halides), ωB97M-V is off by a mean of 0.20 eV (9.8%), which passes the limit of 12% that was set beforehand, as do its trends. It had no case like this one, so this counts as unchecked.", "On 14 measured vertical detachment energies (two thirds of them of metal halides' closed-shell anions), ωB97M-V is off by a mean of 0.13 eV (2.7%), but that is too few to judge. It gave no value for 1 more. Its mean signed error is -2.0%, and its largest is 0.22 eV. Its differences between related molecules are 17% off, and 5 of the 5 that are clearly not zero have the right sign. The other methods' mean errors are PBE0-D3(BJ) 11.1% on 14, r²SCAN-D4 15.0% on 14, B2GP-PLYP-D3(BJ) 5.4% on 14, CCSD(T) 1.2% on 14.", "On 16 measured thresholds of dissociative ionisation (of halomethanes, three hydrides and three carbonyls), ωB97M-V is off by a mean of 0.25 eV (2.1%), which passes the limit of 3% that was set beforehand, as do its trends. It had no case like this one, so this counts as unchecked.", "Vertical affinities and the other thresholds have no check of their own."], "check_of_the_search": "120 of these molecules, of up to 25 atoms, were drawn at random and calculated again from other starts, with twice the search. Of 63 main-group ones, 59 kept their ionisation energies and adiabatic affinity within 0.05 eV (about 0.5% of an ionisation energy), and in 1 a value changed by over 0.2 eV or only one search found the ion. Of 57 with a transition metal, 54 kept their ionisation energies and adiabatic affinity within 0.05 eV (about 0.5% of an ionisation energy), and in none a value changed by over 0.2 eV or only one search found the ion.", "check_in_a_second_code": "Psi4 1.11 repeated ωB97M-V's single points for 56 small molecules drawn at random, from its own first guess and with no search for the electronic state. Of 99 adiabatic ionisation energies and affinities, 88 agree within 0.02 eV (about 0.2% of an ionisation energy, or 1% of an affinity), and 9 differ by over 0.1 eV. In 8 of those Psi4's total energies are the higher, as they would be if it stopped in a higher state. The median difference is 0.3 meV. ", "doubts": ["Some of these results are doubtful; see the notes after them."], "ionisation": {"vertical_ionisation_energy": {"eV": {"ωB97M-V": 10.28, "PBE0-D3(BJ)": 10.1, "r²SCAN-D4": 9.76, "B2GP-PLYP-D3(BJ)": 9.14, "CCSD(T)": 9.67}, "agreement": "They agree on its sign, and span 1.14 eV (11% of ωB97M-V's).", "of_which_eV": {"spin–orbit": 0.01}}, "adiabatic_ionisation_energy": {"eV": {"ωB97M-V": 10.07, "PBE0-D3(BJ)": 9.94, "r²SCAN-D4": 9.73, "B2GP-PLYP-D3(BJ)": 9.21, "CCSD(T)": 9.69}, "agreement": "They agree on its sign, and span 0.86 eV (9% of ωB97M-V's).", "of_which_eV": {"zero-point": 0.04, "spin–orbit": 0.03}}, "the_ion's_relaxation_from_the_neutral's_structure_in_ωB97M-V_eV": -0.28, "the_orbital_that_is_emptied_in_ωB97M-V": {"percent_on": {"O 2p": 51, "Ir 5d": 39, "Cl 3p": 9}, "rms_radius_Å": 1.6, "without_that_electron_it_is_a": "singlet"}}, "attachment": {"vertical_electron_affinity": {"eV": {"ωB97M-V": 3.07, "PBE0-D3(BJ)": 2.95, "r²SCAN-D4": 2.72, "B2GP-PLYP-D3(BJ)": 3.0, "CCSD(T)": 2.84}, "agreement": "They agree on its sign, and span 0.35 eV (11% of ωB97M-V's).", "of_which_eV": {"spin–orbit": 0.0}}, "adiabatic_electron_affinity": {"eV": {"ωB97M-V": 4.29, "PBE0-D3(BJ)": 4.08, "r²SCAN-D4": 3.96, "B2GP-PLYP-D3(BJ)": 4.82, "CCSD(T)": 4.67}, "agreement": "They agree on its sign, and span 0.86 eV (20% of ωB97M-V's).", "of_which_eV": {"zero-point": 0.0, "spin–orbit": -0.15}}, "anion's_vertical_detachment_energy": {"eV": {"ωB97M-V": 5.49, "PBE0-D3(BJ)": 5.04, "r²SCAN-D4": 4.67, "B2GP-PLYP-D3(BJ)": 6.61, "CCSD(T)": 5.6}, "agreement": "They agree on its sign, and span 1.94 eV (35% of ωB97M-V's).", "of_which_eV": {"spin–orbit": -0.05}}, "the_ion's_relaxation_from_the_neutral's_structure_in_ωB97M-V_eV": -1.37, "the_extra_electron's_orbital_in_the_relaxed_anion_in_ωB97M-V": {"percent_on": {"Cl 3p": 55, "Ir 5d": 44}, "rms_radius_Å": 2.1, "without_that_electron_it_is_a": "doublet"}}, "breaking": {"a_threshold_is": "The least energy that an electron has to bring, for two parts at rest in their lowest forms. An ion can appear later than that, since no barrier or rate of breaking is calculated, and attachment happens only at the molecule's resonances, which aren't calculated either. A negative threshold means that the step gives out energy. To break a bond into neutrals or an ion pair, an electron usually has to excite the molecule first, which can take several eV more than the energy given. Only the breaks that are listed were calculated, and another, such as one within a ligand or the loss of H2 or HX, may need less.", "breaks": [{"parts": [{"species": "IrOCl2", "name": "dichlorooxoiridium", "spins": {"IrOCl2": "doublet", "IrOCl2⁺": "singlet", "IrOCl2⁻": "triplet"}, "in_ωB97M-V_eV": {"adiabatic ionisation energy": 9.81, "adiabatic electron affinity": 2.89}}, {"species": "O", "name": "oxygen atom", "spins": {"O": "triplet", "O⁺": "quartet", "O⁻": "doublet"}, "in_ωB97M-V_eV": {"adiabatic ionisation energy": 13.79, "adiabatic electron affinity": 1.47}}], "thresholds": [{"bond dissociation energy at 0 K": "IrO2Cl2 → IrOCl2 + O", "eV": {"ωB97M-V": 2.89, "PBE0-D3(BJ)": 3.1, "r²SCAN-D4": 3.64, "B2GP-PLYP-D3(BJ)": 3.07, "CCSD(T)": 3.18}, "agreement": "They agree on its sign, and span 0.75 eV (26% of ωB97M-V's).", "of_which_eV": {"zero-point": -0.07, "spin–orbit": 0.1}}, {"dissociative ionisation": "e⁻ + IrO2Cl2 → IrOCl2⁺ + O + 2 e⁻", "eV": {"ωB97M-V": 12.71, "PBE0-D3(BJ)": 12.77, "r²SCAN-D4": 13.11, "B2GP-PLYP-D3(BJ)": 12.52, "CCSD(T)": 12.77}, "agreement": "They agree on its sign, and span 0.59 eV (5% of ωB97M-V's).", "of_which_eV": {"zero-point": -0.06, "spin–orbit": 0.08}, "dissociation_energy_of_IrO2Cl2⁺_into_these_in_ωB97M-V_eV": 2.64}, {"dissociative ionisation": "e⁻ + IrO2Cl2 → IrOCl2 + O⁺ + 2 e⁻", "eV": {"ωB97M-V": 16.68, "PBE0-D3(BJ)": 16.93, "r²SCAN-D4": 17.33, "B2GP-PLYP-D3(BJ)": 16.72, "CCSD(T)": 16.68}, "agreement": "They agree on its sign, and span 0.65 eV (4% of ωB97M-V's).", "of_which_eV": {"zero-point": -0.07, "spin–orbit": 0.1}, "dissociation_energy_of_IrO2Cl2⁺_into_these_in_ωB97M-V_eV": 6.61}, {"dissociative attachment": "e⁻ + IrO2Cl2 → IrOCl2⁻ + O", "eV": {"ωB97M-V": 0.0, "PBE0-D3(BJ)": 0.35, "r²SCAN-D4": 1.0, "B2GP-PLYP-D3(BJ)": 0.36, "CCSD(T)": 0.38}, "agreement": "They leave its sign open, as one is within 0.05 eV of zero, and span 1.00 eV.", "of_which_eV": {"zero-point": -0.1, "spin–orbit": 0.06}, "dissociation_energy_of_IrO2Cl2⁻_into_these_in_ωB97M-V_eV": 4.29}, {"dissociative attachment": "e⁻ + IrO2Cl2 → IrOCl2 + O⁻", "eV": {"ωB97M-V": 1.42, "PBE0-D3(BJ)": 1.73, "r²SCAN-D4": 2.15, "B2GP-PLYP-D3(BJ)": 1.69, "CCSD(T)": 1.79}, "agreement": "They agree on its sign, and span 0.73 eV (51% of ωB97M-V's).", "of_which_eV": {"zero-point": -0.07, "spin–orbit": 0.1}, "dissociation_energy_of_IrO2Cl2⁻_into_these_in_ωB97M-V_eV": 5.71}, {"ion pair": "e⁻ + IrO2Cl2 → IrOCl2⁺ + O⁻ + e⁻", "eV": {"ωB97M-V": 11.24, "PBE0-D3(BJ)": 11.41, "r²SCAN-D4": 11.62, "B2GP-PLYP-D3(BJ)": 11.15, "CCSD(T)": 11.37}, "agreement": "They agree on its sign, and span 0.47 eV (4% of ωB97M-V's).", "of_which_eV": {"zero-point": -0.06, "spin–orbit": 0.08}}]}, {"parts": [{"species": "IrO2Cl", "name": "chlorodioxoiridium", "spins": {"IrO2Cl": "singlet", "IrO2Cl⁺": "doublet", "IrO2Cl⁻": "doublet"}, "in_ωB97M-V_eV": {"adiabatic ionisation energy": 10.52, "adiabatic electron affinity": 2.77}}, {"species": "Cl", "name": "chlorine atom", "spins": {"Cl": "doublet", "Cl⁺": "triplet", "Cl⁻": "singlet"}, "in_ωB97M-V_eV": {"adiabatic ionisation energy": 12.99, "adiabatic electron affinity": 3.59}}], "thresholds": [{"bond dissociation energy at 0 K": "IrO2Cl2 → IrO2Cl + Cl", "eV": {"ωB97M-V": 1.31, "PBE0-D3(BJ)": 1.51, "r²SCAN-D4": 1.7, "B2GP-PLYP-D3(BJ)": 0.91, "CCSD(T)": 1.11}, "agreement": "They agree on its sign, and span 0.79 eV (60% of ωB97M-V's).", "of_which_eV": {"zero-point": -0.02, "spin–orbit": 0.06}}, {"dissociative ionisation": "e⁻ + IrO2Cl2 → IrO2Cl⁺ + Cl + 2 e⁻", "eV": {"ωB97M-V": 11.83, "PBE0-D3(BJ)": 11.84, "r²SCAN-D4": 11.77, "B2GP-PLYP-D3(BJ)": 11.74, "CCSD(T)": 11.52}, "agreement": "They agree on its sign, and span 0.32 eV (3% of ωB97M-V's).", "of_which_eV": {"zero-point": -0.02, "spin–orbit": 0.0}, "dissociation_energy_of_IrO2Cl2⁺_into_these_in_ωB97M-V_eV": 1.77}, {"dissociative ionisation": "e⁻ + IrO2Cl2 → IrO2Cl + Cl⁺ + 2 e⁻", "eV": {"ωB97M-V": 14.3, "PBE0-D3(BJ)": 14.48, "r²SCAN-D4": 14.73, "B2GP-PLYP-D3(BJ)": 13.79, "CCSD(T)": 14.01}, "agreement": "They agree on its sign, and span 0.94 eV (7% of ωB97M-V's).", "of_which_eV": {"zero-point": -0.02, "spin–orbit": 0.08}, "dissociation_energy_of_IrO2Cl2⁺_into_these_in_ωB97M-V_eV": 4.23}, {"dissociative attachment": "e⁻ + IrO2Cl2 → IrO2Cl⁻ + Cl", "eV": {"ωB97M-V": -1.46, "PBE0-D3(BJ)": -1.16, "r²SCAN-D4": -0.85, "B2GP-PLYP-D3(BJ)": -1.47, "CCSD(T)": -1.4}, "agreement": "They agree on its sign, and span 0.62 eV (42% of ωB97M-V's).", "of_which_eV": {"zero-point": -0.04, "spin–orbit": 0.04}, "dissociation_energy_of_IrO2Cl2⁻_into_these_in_ωB97M-V_eV": 2.83}, {"dissociative attachment": "e⁻ + IrO2Cl2 → IrO2Cl + Cl⁻", "eV": {"ωB97M-V": -2.27, "PBE0-D3(BJ)": -2.01, "r²SCAN-D4": -1.87, "B2GP-PLYP-D3(BJ)": -2.6, "CCSD(T)": -2.41}, "agreement": "They agree on its sign, and span 0.73 eV (32% of ωB97M-V's).", "of_which_eV": {"zero-point": -0.02, "spin–orbit": 0.1}, "dissociation_energy_of_IrO2Cl2⁻_into_these_in_ωB97M-V_eV": 2.02}, {"ion pair": "e⁻ + IrO2Cl2 → IrO2Cl⁺ + Cl⁻ + e⁻", "eV": {"ωB97M-V": 8.25, "PBE0-D3(BJ)": 8.32, "r²SCAN-D4": 8.2, "B2GP-PLYP-D3(BJ)": 8.23, "CCSD(T)": 8.0}, "agreement": "They agree on its sign, and span 0.32 eV (4% of ωB97M-V's).", "of_which_eV": {"zero-point": -0.02, "spin–orbit": 0.04}}]}], "notes": ["In ωB97M-V the lowest dissociative ionisation here is e⁻ + IrO2Cl2 → IrO2Cl⁺ + Cl + 2 e⁻, at 11.83 eV. It's the lowest in the other methods too.", "In ωB97M-V the lowest dissociative attachment here is e⁻ + IrO2Cl2 → IrO2Cl + Cl⁻, at -2.27 eV. It's the lowest in the other methods too."]}, "structures": [{"species": "IrO2Cl2", "spin": "doublet", "⟨S²⟩_in_ωB97M-V": 0.8, "spins_relaxed": ["doublet", "quartet"], "starts_relaxed": {"by the learned potential": 22, "by DFT": 10}, "in_ωB97X-D3(BJ)": {"parts": [{"part": "Ir", "count": 1, "Hirshfeld_charge_e": 0.62, "Hirshfeld_spin": 0.35}, {"part": "O", "count": 2, "distances_Å": {"Ir–O": 1.701}, "Hirshfeld_charge_e": -0.21, "Hirshfeld_spin": 0.35}, {"part": "Cl", "count": 2, "distances_Å": {"Ir–Cl": 2.224}, "Hirshfeld_charge_e": -0.1, "Hirshfeld_spin": -0.03}], "angles_degrees": {"Cl–Ir–Cl": [89], "Cl–Ir–O": [111], "O–Ir–O": [119]}, "zero_point_energy_eV": 0.218, "harmonic_wavenumbers_cm⁻¹": "79 134 140 146 291 414 434 862 1019", "atoms_Å": "Ir 0.000 0.000 0.000; O -0.052 1.344 -1.041; O -0.845 0.054 1.476; Cl 2.087 -0.707 0.303; Cl -0.442 -1.883 -1.098"}}, {"species": "IrO2Cl2⁺", "spin": "singlet", "spins_relaxed": ["singlet", "triplet"], "electronic_energies_of_other_low_spins_over_this_one_eV": {"triplet": {"ωB97M-V": 0.42, "PBE0-D3(BJ)": 0.25, "r²SCAN-D4": 0.16, "B2GP-PLYP-D3(BJ)": 1.13}}, "starts_relaxed": {"by the learned potential": 26, "by DFT": 17}, "in_ωB97X-D3(BJ)": {"parts": [{"part": "Ir", "count": 1, "Hirshfeld_charge_e": 0.85}, {"part": "O", "count": 2, "distances_Å": {"Ir–O": 1.658}, "Hirshfeld_charge_e": -0.05}, {"part": "Cl", "count": 2, "distances_Å": {"Ir–Cl": 2.184}, "Hirshfeld_charge_e": 0.13}], "angles_degrees": {"Cl–Ir–Cl": [89], "Cl–Ir–O": [108], "O–Ir–O": [129]}, "zero_point_energy_eV": 0.257, "harmonic_wavenumbers_cm⁻¹": "151 189 215 231 306 445 451 1058 1097", "atoms_Å": "Ir 0.000 0.000 0.000; O -0.042 1.196 -1.148; O -0.840 -0.117 1.425; Cl 2.097 -0.440 0.424; Cl -0.164 -1.918 -1.033"}}, {"species": "IrO2Cl2⁻", "spin": "singlet", "spins_relaxed": ["singlet", "triplet", "quintet"], "starts_relaxed": {"by the learned potential": 66, "by DFT": 21}, "in_ωB97X-D3(BJ)": {"parts": [{"part": "Ir", "count": 1, "Hirshfeld_charge_e": 0.35}, {"part": "O", "count": 2, "distances_Å": {"Ir–O": 1.689}, "Hirshfeld_charge_e": -0.29}, {"part": "Cl", "count": 2, "distances_Å": {"Ir–Cl": 2.371}, "Hirshfeld_charge_e": -0.38}], "angles_degrees": {"Cl–Ir–Cl": [180], "Cl–Ir–O": [90], "O–Ir–O": [180]}, "zero_point_energy_eV": 0.222, "harmonic_wavenumbers_cm⁻¹": "85 144 157 179 292 318 319 1016 1074", "atoms_Å": "Ir 0.000 0.000 0.000; O 0.411 0.802 -1.428; O -0.413 -0.801 1.429; Cl 1.822 1.038 1.106; Cl -1.820 -1.041 -1.106"}}], "notes_on_the_results": {"doubts": ["ωB97M-V is 0.61 eV from CCSD(T) for the vertical ionisation energy (and over 0.35 eV for the adiabatic ionisation energy, the adiabatic electron affinity and 2 thresholds), so the main value is unsure.", "CCSD(T) is unsure, since its triples move it by 0.87 eV for e⁻ + IrO2Cl2 → IrOCl2⁻ + O (and over 0.6 eV for the vertical ionisation energy and 2 more thresholds).", "The double hybrid lies 1.12 eV outside the other functionals' range for the anion's vertical detachment energy (and over 0.6 eV for the vertical ionisation energy). Either side may be wrong, as where one determinant describes a species badly.", "In the reference determinant of B2GP-PLYP-D3(BJ), IrO2Cl2 is a mixture of spins (⟨S²⟩ is 0.96, against 0.75 for a pure doublet), which makes B2GP-PLYP-D3(BJ) less sure.", "In the reference determinant of B2GP-PLYP-D3(BJ), IrO2Cl⁺ is a mixture of spins (⟨S²⟩ is 0.91, against 0.75 for a pure doublet), which makes B2GP-PLYP-D3(BJ) less sure.", "In ωB97M-V, IrO2Cl2 at the anion's structure is a mixture of spins (⟨S²⟩ is 0.92, against 0.75 for a pure doublet), and no energy is corrected for that."]}, "run_times": ["search over shapes, conformers and spins, with the learned potential OrbMol-v2, 3 runs (4 to 5 atoms): 14 to 22 s each on 4 vCPUs (AMD EPYC).", "ωB97X-D3(BJ) relaxations of a neutral species, with its vibrations, and its single points in four functionals and with spin–orbit coupling, and its ions at that structure, its Hartree–Fock orbitals and its dipole in small fields, in PySCF (5 atoms): 1,325 s on 8 vCPUs (AMD EPYC).", "CCSD(T) in a quadruple-zeta basis, in PySCF, 18 runs (4 to 5 atoms): 107 to 2,487 s each on 16 vCPUs (AMD EPYC, Intel Xeon).", "search over the ions' shapes, conformers and spins, with the learned potential OrbMol-v2, 3 runs (4 to 5 atoms): 25 to 52 s each on 4 vCPUs (AMD EPYC).", "ωB97X-D3(BJ) relaxations of a cation, with its vibrations, and its single points in four functionals and with spin–orbit coupling, in PySCF (5 atoms): 1,054 s on 8 vCPUs (AMD EPYC).", "ωB97X-D3(BJ) relaxations of an anion, with its vibrations, and its single points in four functionals and with spin–orbit coupling, in PySCF (5 atoms): 1,134 s on 8 vCPUs (Intel Xeon).", "ωB97X-D3(BJ) relaxations of a neutral species, with its vibrations, and its single points in four functionals and with spin–orbit coupling, and its ions at that structure, its Hartree–Fock orbitals and its dipole in small fields, in PySCF, 4 runs (1 to 4 atoms): 20 to 1,768 s each on 4 vCPUs (AMD EPYC).", "ωB97X-D3(BJ) relaxations of a cation, with its vibrations, and its single points in four functionals and with spin–orbit coupling, in PySCF, 4 runs (1 to 4 atoms): 7 to 1,186 s each on 4 vCPUs (AMD EPYC).", "ωB97X-D3(BJ) relaxations of an anion, with its vibrations, and its single points in four functionals and with spin–orbit coupling, in PySCF, 4 runs (1 to 4 atoms): 10 to 1,729 s each on 4 vCPUs (AMD EPYC).", "CCSD(T) in a quadruple-zeta basis, in PySCF, 6 runs (1 atoms): 5 to 10 s each on 4 vCPUs (AMD EPYC)."]}